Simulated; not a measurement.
{"material": "amorphous Ge₃₆Se₃₇Te₂₇", "family": "selector and phase-change alloys", "design": {"base": "Ge", "second": "Te", "second_percent": 27, "third": "Se", "third_percent": 37, "fourth": null, "fourth_percent": 0}, "nominal_atomic_percent": {"Ge": 36.0, "Se": 37.0, "Te": 27.0}, "method": "One cell of this glass, which learned potentials quenched from the melt and DFT then relaxed. One cell's values scatter about the glass's. The melts were cooled under a load, which was chosen to bring six trial glasses near their measured densities. So fast a quench leaves more disorder than a real glass has, and the composition may really crystallise or unmix. VASP then calculated the cells in r²SCAN+rVV10 at one k-point, without spin. A cell counts as relaxed if no force is over 0.15 eV/Å. A learned potential proposes how the ions follow a strain or a field, and directions in which it slides are pinned. That can leave one cell's modulus a fifth too high. The moduli are Voigt's averages, an upper bound. Neighbours are counted within 0.4 Å of the sum of their covalent radii but not across four-membered rings, and their means are over the atoms. The mean bond length averages each kind of bond's median. The formation energy is from the elements' crystals and molecules, whose runs had their own cutoff and k-meshes, with no correction. The electrons' responses are plain r²SCAN's. The spectrum is of independent electrons on a finer mesh, with the empty bands raised by HSE06's shift. Tauc's line is fitted where α is 100,000 to 400,000 per cm. The index is at 1550 nm, from that spectrum alone. The index leaves out the defects' absorption, below the Tauc gap or under 0.25 eV in r²SCAN. A nearly gapless cell's index can be a fifth from the others'.", "check_against_measurements": {"summary": "Against measurements on chalcogenide films and glasses, this method's mean error, and its root-mean-square error in a change, were: density 3% low and 4% (32 cases, and 1 with no value); Young's modulus 14% low and 20% (32 cases); index 7% high and 11% (18 cases); dielectric constant κ 4% high and 24% (8 cases, and 2 with no value); Tauc gap 22% low and 29% (27 cases). Over amorphous materials of all sorts, they were 1% high and 2% for 50 bond lengths, and 1% high and 13% for 53 coordination numbers. Between like materials the Tauc gap did no better than predicting no change. There were too few cases to judge dielectric constant κ. No formation energy or thermal conductivity was compared.", "properties": {"density": {"bar": "met", "least_change_taken_as_resolved": "10%"}, "Young's modulus": {"bar": "missed, with an error in a change of 20%, against a bar of 13% and 44% for predicting no change", "least_change_taken_as_resolved": "22%"}, "refractive index": {"bar": "missed, with an error in a change of 11%, against a bar of 3.5% and 22% for predicting no change", "least_change_taken_as_resolved": "13%"}, "mean bond length": {"bar": "missed, with an error in a change of 2.7% among films, against a bar of 2% and 22% for predicting no change", "least_change_taken_as_resolved": "4%"}, "mean coordination number": {"bar": "missed, with an error in a change of 13% (15% among films), against a bar of 10% and 69% for predicting no change", "least_change_taken_as_resolved": "17%"}}, "failed": {"Tauc gap, between like materials": "an error in a change of 29%, against a bar of 9% and 24% for predicting no change"}}, "atoms_in_the_cell": {"Ge": 36, "Se": 37, "Te": 27}, "density_g_per_cm3": 4.775, "youngs_modulus_gpa": 21.18, "mean_coordination": 2.72, "mean_bond_length_angstrom": 2.505, "formation_energy_ev_per_atom": -0.085, "bulk_modulus_gpa": 15.617, "shear_modulus_gpa": 8.313, "failures": [], "structure_from_the_learned_potential": {"cubic_cell_side_angstrom": 14.572, "positions_angstrom": {"Ge": [[9.786, 8.609, 12.842], [12.437, 11.875, 3.152], [3.141, 1.327, 0.989], [0.416, 6.621, 4.379], [6.272, 2.384, 2.661], [1.133, 1.871, 7.65], [9.702, 13.643, 1.47], [4.241, 7.238, 9.533], [9.013, 11.858, 11.204], [5.866, 7.116, 1.931], [9.385, 14.315, 11.779], [5.652, 0.126, 9.889], [4.097, 9.804, 7.078], [6.254, 0.062, 1.56], [14.457, 3.458, 11.029], [10.047, 9.792, 5.237], [13.814, 7.024, 11.565], [0.359, 1.848, 14.358], [11.256, 12.366, 8.49], [12.397, 11.297, 14.039], [2.079, 9.304, 11.602], [11.443, 6.584, 6.026], [3.59, 2.057, 9.902], [10.814, 3.826, 12.096], [11.525, 2.545, 1.019], [7.226, 5.794, 11.273], [6.967, 10.222, 6.0], [7.136, 5.57, 0.391], [12.165, 5.279, 2.629], [6.126, 1.529, 6.207], [8.434, 3.59, 5.81], [3.314, 6.93, 3.687], [5.589, 12.276, 12.673], [0.432, 9.915, 7.397], [14.05, 13.47, 6.464], [2.743, 5.726, 10.865]], "Se": [[13.879, 11.729, 1.28], [10.473, 6.449, 3.85], [2.163, 0.595, 13.476], [11.148, 9.889, 3.119], [7.253, 10.625, 12.178], [6.528, 3.634, 7.257], [3.053, 3.231, 7.766], [10.109, 11.834, 14.502], [11.314, 4.892, 0.444], [13.783, 6.111, 6.357], [11.574, 8.844, 6.805], [3.307, 7.531, 7.372], [11.245, 13.931, 3.27], [2.094, 4.979, 4.274], [4.255, 9.322, 10.684], [1.618, 14.49, 6.415], [3.552, 7.518, 1.419], [0.194, 4.018, 13.31], [2.428, 11.28, 7.783], [0.692, 5.292, 9.703], [8.181, 8.315, 5.226], [12.727, 1.023, 14.169], [4.877, 10.381, 4.874], [13.882, 6.867, 2.32], [6.475, 6.558, 9.139], [6.141, 10.165, 8.214], [4.692, 2.159, 4.403], [7.618, 12.879, 2.379], [5.543, 6.549, 4.264], [14.27, 11.885, 4.686], [4.289, 12.846, 10.762], [1.117, 2.095, 2.007], [3.649, 3.763, 11.719], [13.875, 12.048, 8.393], [12.306, 3.586, 10.135], [1.756, 8.583, 4.518], [4.017, 13.956, 2.036]], "Te": [[12.075, 0.553, 6.791], [13.53, 2.933, 6.726], [6.283, 0.107, 13.462], [14.481, 9.253, 10.174], [8.231, 13.602, 9.35], [8.884, 11.977, 5.976], [5.024, 14.084, 7.353], [12.443, 2.817, 3.441], [4.399, 10.67, 14.384], [10.053, 4.904, 7.448], [9.263, 1.434, 0.394], [10.491, 10.196, 9.884], [6.888, 3.208, 11.538], [1.702, 7.05, 12.927], [8.599, 0.999, 5.541], [5.833, 6.969, 13.048], [7.164, 9.4, 1.576], [9.243, 2.581, 10.336], [9.086, 7.559, 0.776], [11.837, 14.117, 10.54], [13.591, 12.781, 12.224], [8.195, 4.139, 3.203], [9.832, 6.34, 11.23], [12.408, 8.652, 13.687], [1.876, 11.165, 13.364], [4.828, 3.364, 0.735], [0.924, 1.152, 10.242]]}}, "structure_relaxed_by_dft": {"cubic_cell_side_angstrom": 14.618, "positions_angstrom": {"Ge": [[9.717, 8.666, 12.905], [12.496, 11.892, 3.157], [3.159, 1.305, 0.992], [0.386, 6.62, 4.362], [6.251, 2.385, 2.729], [1.082, 1.862, 7.756], [9.744, 13.676, 1.569], [4.284, 7.323, 9.573], [9.13, 11.879, 11.3], [5.859, 7.094, 1.952], [9.469, 14.329, 11.758], [5.877, 0.15, 10.023], [4.121, 9.822, 7.071], [6.316, 0.072, 1.629], [14.521, 3.473, 11.123], [10.13, 9.816, 5.268], [13.941, 6.913, 11.536], [0.363, 1.854, 14.414], [11.285, 12.29, 8.46], [12.316, 11.277, 14.127], [2.032, 9.439, 11.558], [11.467, 6.613, 5.964], [3.636, 2.083, 9.983], [10.765, 3.767, 12.119], [11.6, 2.541, 0.971], [7.257, 5.852, 11.317], [7.026, 10.272, 6.016], [7.206, 5.643, 0.362], [12.177, 5.365, 2.5], [6.102, 1.554, 6.29], [8.395, 3.678, 5.835], [3.311, 6.884, 3.706], [5.653, 12.297, 12.764], [0.452, 9.839, 7.365], [14.077, 13.455, 6.473], [2.832, 5.806, 10.933]], "Se": [[13.888, 11.692, 1.254], [10.483, 6.467, 3.792], [2.18, 0.645, 13.494], [11.155, 9.938, 3.114], [7.275, 10.656, 12.166], [6.49, 3.692, 7.297], [2.969, 3.269, 7.835], [10.039, 11.818, 0.059], [11.291, 4.862, 0.319], [13.762, 5.969, 6.27], [11.773, 8.865, 6.718], [3.358, 7.536, 7.388], [11.345, 13.977, 3.306], [2.058, 4.954, 4.308], [4.213, 9.458, 10.631], [1.571, 14.528, 6.49], [3.525, 7.349, 1.41], [0.234, 4.049, 13.405], [2.404, 11.273, 7.734], [0.732, 5.311, 9.792], [8.263, 8.351, 5.288], [12.782, 1.024, 14.14], [4.926, 10.415, 4.874], [13.927, 6.945, 2.288], [6.542, 6.69, 9.198], [6.155, 10.251, 8.218], [4.66, 2.097, 4.46], [7.682, 12.991, 2.579], [5.54, 6.525, 4.299], [14.363, 11.926, 4.644], [4.383, 12.951, 10.862], [1.11, 1.988, 2.034], [3.717, 3.844, 11.781], [13.901, 11.976, 8.356], [12.373, 3.736, 10.223], [1.753, 8.573, 4.501], [4.06, 13.973, 1.989]], "Te": [[12.063, 0.44, 6.877], [13.525, 2.811, 6.709], [6.545, 0.033, 13.596], [14.468, 9.219, 10.171], [8.346, 13.62, 9.326], [9.013, 11.991, 6.087], [5.0, 14.216, 7.524], [12.591, 2.941, 3.345], [4.303, 10.705, 14.39], [9.983, 5.055, 7.455], [9.309, 1.407, 0.466], [10.466, 10.143, 9.863], [6.965, 3.256, 11.499], [1.777, 7.204, 12.939], [8.579, 1.078, 5.599], [5.892, 7.092, 13.077], [7.031, 9.451, 1.668], [9.291, 2.743, 10.167], [9.033, 7.692, 0.806], [11.883, 14.052, 10.543], [13.56, 12.71, 12.297], [8.172, 4.178, 3.202], [9.883, 6.376, 11.371], [12.335, 8.678, 13.726], [1.894, 11.424, 13.216], [4.772, 3.353, 0.79], [0.939, 1.149, 10.341]]}}, "run_times": ["melt and quench on a learned NEP in LAMMPS, and an anneal on PET-MAD-S 1.6, 6 runs (100 atoms): 801 to 871 s each on 4 vCPUs (Intel Xeon).", "r²SCAN+rVV10 relaxation in VASP, 6 runs (100 atoms): 553 to 2,285 s each on 16 vCPUs (AMD EPYC).", "r²SCAN response to a field in VASP, 4 runs (100 atoms): 2,382 to 6,538 s each on 16 vCPUs (AMD EPYC).", "r²SCAN+rVV10 force constants in VASP, 3 runs (100 atoms): 502 to 999 s each on 16 vCPUs (AMD EPYC).", "r²SCAN+rVV10 elastic constants in VASP, 6 runs (100 atoms): 708 to 1,250 s each on 16 vCPUs (AMD EPYC, Intel Xeon).", "HSE06 levels in VASP, 4 runs (100 atoms): 197 to 278 s each on 16 vCPUs (AMD EPYC).", "r²SCAN optical spectrum in VASP, 4 runs (100 atoms): 682 to 723 s each on 16 vCPUs (AMD EPYC)."]}